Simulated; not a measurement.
{"formula": "Sc2SeS2", "space_group": "Immm", "property": "point defect", "of": {"defect": "interstitial Sc"}, "method": {"name": "r²SCAN supercell at one k-point, searched from several starting structures in PBEsol, corrected for its size, and set against HSE06's band edges", "program": "VASP 6.6.1, with our DFT code for the band edges and the permittivity, and pydefect 0.10.1 for the correction", "known_error": "This sort of defect wasn't checked systematically, but donors' levels deeper than 0.1 eV were 0.4 eV from measured ones on average, and anion vacancies' 0.6 eV; formation energies were 0.5 eV off for Schottky and Frenkel pairs, nearly all in halides, and a like calculation of neutral oxygen vacancies was 0.8 eV off."}, "notes": ["Charges from +3 to −3 were calculated, in a supercell of 50 atoms whose images lie 10.9 Å apart. There, at one mean-value k-point, away from Γ, VASP relaxed 17 defect structures with PBEsol, and then, with r²SCAN, the best at each charge that the defect held. A relaxation stops, often at its first step in the second functional, once it is predicted to gain under 4 meV more in the first or 8 meV in the second, and that gain is counted. One that runs out of steps may have up to 50 meV left. The size correction (after Kumagai and Oba) uses a static permittivity of 15 to 22 by axis.", "Where Sc has a partly filled d or f shell, its levels are less sure, since r²SCAN misplaces such a shell.", "Each charge's spin was chosen at a k-point that splits degenerate levels, and in PBEsol unless another came close there, so a higher one may be the true one. Only its likeliest places were calculated, so a lower one may have been missed. Only the nearest neighbours are listed, so longer bonds may be left out.", "The remaining notes are on the crystal's structure and ground state.", "The gap in r²SCAN is typically 20 to 30% too narrow, by our tests."], "caution": "Some of these results are doubtful; see the notes after them.", "structure": {"cell": {"a": 3.765, "b": 5.112, "c": 11.86}, "sites": [["Sc", "4i", 0, 0, 0.1631], ["Se", "2b", 0, 0.5, 0.5], ["S", "4j", 0.5, 0, 0.3098]], "relaxed_in": "r²SCAN", "starting_structure": "a calculated one, made by putting other elements into a structure from the Materials Project or the Crystallography Open Database and relaxing it with the learned potential PET-OMat"}, "values": {"host_band_gap_eV": 2.13, "stable_charges": [3, 2, 1, 0], "further_charges_may_be_stable": true, "transition_levels": [{"charges": "+3/+2", "above_valence_band_eV": 1.59, "below_conduction_band_eV": 0.54}, {"charges": "+2/+1", "above_valence_band_eV": 2.07, "below_conduction_band_eV": 0.06}, {"charges": "+1/0", "above_valence_band_eV": null, "below_conduction_band_eV": null}], "formation_energy_with_fermi_level_at_valence_band_top_eV": {"+3": -4.23, "+2": -2.64, "+1": -0.58, "0": null}, "formation_energy_with_fermi_level_in_mid_gap_eV": -1.04, "growth_for_these_energies": {"favours_the_defect": "most", "chemical_potentials_from_elements_at_0_K_eV": {"Sc": -2.62}, "in_equilibrium_with": ["the phases into which the crystal would decompose, in its place", "solid Sc₂S₃ from the Materials Project", "solid Sc₃S₄ (structure by analogy)"]}, "opposite_growth": {"chemical_potentials_from_elements_at_0_K_eV": {"Sc": -4.92}, "in_equilibrium_with": ["the phases into which the crystal would decompose, in its place", "elemental Se", "solid Sc₂Se₃ from the Materials Project"], "adds_to_formation_energy_eV": 2.31}, "unpaired_electrons": {"+3": 0, "+2": 1, "+1": 2}, "capture_of_a_carrier": {"charge_before": 2, "captures": "hole", "zero_phonon_line_eV": 1.59, "relaxation_energy_eV": 0.3, "mean_phonon_energy_meV": 31, "huang_rhys_factor": 9.5, "classical_barrier_to_nonradiative_capture_eV": 1.41, "emission_peak_if_radiative_eV": 1.29, "emission_width_at_300_K_eV": 0.31}}, "ground_state": {"method": "r²SCAN", "program": "our DFT code", "energy_above_hull_meV_per_atom": 13, "magnetic_order": "none"}, "notes_on_the_results": {"notes": ["Aligned by the mean electrostatic potential, HSE06's valence-band top lies 0.27 eV below r²SCAN's, and its conduction-band bottom 0.28 eV above r²SCAN's, whose gap is 1.59 eV with the supercell's settings. Unless it is said below, a deep level stays put while those edges move, so its depth changes by that edge's shift.", "The level (+1/0) isn't given: a further electron may well be held like the one before it, but this method can't show how deeply. It isn't known whether the defect can turn negative. At a charge of +1 the electron has a wide orbital made of the band's own states, so that electron's energy is counted from the conduction-band bottom, and moves with it from r²SCAN to HSE06.", "At a charge of +3, it has 2 Se at 2.68 Å and 4 S at 2.69 Å. At a charge of +2, with one unpaired electron and 35% of the atoms' spin on one Sc, it has 4 S at 2.72 Å and 2 Se at 2.72 Å. At a charge of +1, with two unpaired electrons, it has 4 S at 2.72 Å and 2 Se at 2.72 Å.", "These energies put the crystal 13 meV per atom above its competing phases of other formulas, which is within the functional's error, so it is taken as level with them, which narrows the chemical potentials' range or fixes them. From its element at 0 K, whatever else that would form, it costs 2.62 eV less.", "At a charge of +2 the defect can capture a hole from the valence-band top, which frees 1.59 eV. The atoms then move, by 1.2 amu^½ Å in mass-weighted distance, and give 0.30 eV to phonons, so the emission peaks at 1.29 eV. Of that relaxation, 0.19 eV is the correction for the cell's size, mostly for the ions' polarisation beyond it. The motion and its forces are only those within the cell. By the forces that set off that motion, the phonons' mean energy is 31 meV, and so the Huang–Rhys factor is 9.5. That makes the band 0.23 eV wide at half its height in the cold, and 0.31 eV at 300 K. The two states' parabolas cross 1.4 eV up, which is the classical barrier to capture without light. Any error in HSE06's gap passes into these energies. Stiff modes rule the phonons' mean energy, so the Huang–Rhys factor is a lower bound. In our tests in GaN, this method's emission peaks were 0.15 to 0.9 eV too low.", "These further numbers aren't settled. By r²SCAN's own states, at +3, +2, +1, 0, −1 and −3, (+1/0) lies 0.35 eV inside the conduction band. A carrier in a wide orbital is counted from its band edge there, and moves with it from r²SCAN to HSE06. The energy of so spread an electron depends on the cell. At its one k-point, the perfect crystal's lowest empty level lies 0.35 eV above the conduction-band bottom.", "These numbers aren't settled, and are only for information. With the Fermi level at the valence-band top, the formation energy came out at 1.53 eV or less at a charge of 0. A bound isn't a run's energy, but that of the next charge with a weakly bound carrier added.", "With the Fermi level at the valence-band top, the formation energy is 4.25 eV at a charge of −1. By these runs that charge is never stable, and in a larger cell the defect may not keep it.", "With the Fermi level less than 1.41 eV above the valence-band top its energy is below zero, so it would form until it had pushed the Fermi level back."]}, "run_times": {"this_property": ["Our DFT code, r²SCAN single point (5 atoms, 72 k-points): 5 s on 4 vCPUs (AMD EPYC).", "Our DFT code, HSE06 single point with band energies (5 atoms, 72 k-points, bands at 3 k-points): 80 s on 16 vCPUs (AMD EPYC).", "Our DFT code, r²SCAN single point with band energies (5 atoms, 243 k-points, bands at 4 k-points): 9 s on 4 vCPUs (AMD EPYC).", "Our DFT code, r²SCAN DFPT Γ-point phonons, permittivity and Born charges with their ground state (5 atoms, 144 k-points, further k-points of its own for the field's response): 17 s on 16 vCPUs (AMD EPYC).", "pydefect, finite-size charge corrections, 31 runs: 1 to 5 s each on 4 vCPUs, summing to 88 s.", "Its runs, timed or not, include those on the perfect crystal, and any on an element, but not those behind its hull of competing phases."]}}